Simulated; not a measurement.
{"formula": "GdInBr6", "space_group": "C2", "property": "band gap", "method": {"name": "HSE06, without phonons or spin–orbit coupling", "program": "dft", "known_error": "In our tests on 31 oxides and halides of Zn, Cd, Ga, In, Ge, Sn or Sb, HSE06's gap was nearly always narrower than the measured one, by 0.55 eV on average."}, "notes": ["HSE06 with spin–orbit coupling isn't set up here for magnets.", "Spin–orbit coupling, which is left out, may change this gap.", "Coordinates of k are in the reciprocal axes of the conventional cell.", "The remaining notes are on the crystal's structure and ground state.", "r²SCAN+rVV10 can choose the wrong magnetic order, or give one to a crystal that really has none."], "caution": "The crystal's structure or ground state is in some doubt; see the notes after the results.", "structure": {"cell": {"a": 6.927, "b": 11.995, "c": 6.739, "beta": 109.8}, "sites": [["Gd", "2a", 0, 0, 0], ["In", "2a", 0, 0.3323, 0], ["Br", "4c", 0.2347, 0.1733, 0.2526], ["Br", "4c", 0.2358, 0.3341, 0.7551], ["Br", "4c", 0.257, 0.9896, 0.7513]], "relaxed_in": "r²SCAN+rVV10", "starting_structure": "a calculated one from the Open Quantum Materials Database"}, "values": {"band_gap_eV": 3.7, "gap_type": "direct", "valence_top_at": "Γ", "conduction_bottom_at": "Γ", "least_direct_gap_eV": 3.7, "band_gap_with_spin_orbit_eV": null}, "ground_state": {"method": "r²SCAN+rVV10", "program": "dft", "energy_above_hull_meV_per_atom": 28, "band_gap_eV": 3.01, "magnetic_order": "ferromagnetic", "kind_of_order_is_decided_in_this_method": false}, "notes_on_the_results": {"notes": ["Both edges belong to the majority spin.", "The valence bands are as high at the zone-boundary point k = (0, 1, 0), to within 0.01 eV.", "The remaining notes are on the crystal's structure and ground state.", "The magnetic order is undecided, since the lowest states are too close to rank with confidence."]}, "run_times": {"this_property": ["HSE06 single point with band energies (8 atoms, 3×3×3 k-mesh, bands at 7 k-points, spin-polarised): 44 s on 16 vCPUs (AMD EPYC)."]}}